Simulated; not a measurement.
{"formula": "YO2", "space_group": "P-1", "property": "band gap and magnetic moments under pressure", "method": {"name": "r²SCAN, from cells of slightly less and more volume with the shape and atoms relaxed, at 0 K", "program": "dft", "known_error": "In our tests of r²SCAN on nine mostly stiff crystals without moments, the gap's dE/d ln V was on average 1.0 eV from the measured one and its dE/dP 7 meV per GPa, though a soft crystal's error per GPa can be many times that, and those tests say nothing of a magnet's slopes."}, "notes": ["The remaining notes are on the crystal's structure and ground state.", "Where the moments lie on non-metals, the gap in r²SCAN can be far narrower than a hybrid functional's.", "r²SCAN can choose the wrong magnetic order, or give one to a crystal that really has none."], "caution": "The crystal's structure or ground state is in some doubt; see the notes after the results.", "structure": {"cell": {"a": 3.718, "b": 5.601, "c": 6.576, "alpha": 112.44, "beta": 104.65, "gamma": 90.51}, "sites": [["Y", "1a", 0, 0, 0], ["Y", "2i", 0.3454, 0.4235, 0.7033], ["O", "2i", 0.1427, 0.9625, 0.4551], ["O", "2i", 0.1638, 0.376, 0.3205], ["O", "2i", 0.4921, 0.2261, 0.9476]], "relaxed_in": "r²SCAN", "starting_structure": "a calculated one from the Alexandria database"}, "values": {"gap_slope_with_pressure_meV_per_GPa": -13.5, "gap_slope_with_log_volume_eV": 1.77, "least_direct_gap_slope_with_log_volume_eV": 1.49, "log_moment_slope_with_log_volume": 0.03, "hydrostatic_bulk_modulus_GPa": 130}, "ground_state": {"method": "r²SCAN", "program": "dft", "energy_above_hull_meV_per_atom": 72, "band_gap_eV": 0.92, "magnetic_order": "ferromagnetic", "kind_of_order_is_decided_in_this_method": false}, "notes_on_the_results": {"notes": ["With 2% less and more volume (steps of 0.02 in ln V), and the shape and atoms relaxed, in the same magnetic order, the pressure changes by +2.72 and −2.50 GPa, which is a bulk modulus of 130 GPa. Each 1% of volume changes a by 0.41%, b by 0.28% and c by 0.30%, and the angles too.", "The r²SCAN gap changes by −37 meV when squeezed and by +34 meV when stretched, so dE/d ln V is 1.77 eV and dE/dP is −13.5 meV per GPa.", "The least direct gap changes by −31 meV when squeezed and by +29 meV when stretched, so its dE/d ln V is 1.49 eV and its dE/dP is −11.4 meV per GPa.", "The integral of the spin density's size, which is 0.12 μB per atom, changes by −0.07% when squeezed and by +0.06% when stretched, so d ln m/d ln V is 0.03. The net moment doesn't change.", "The remaining notes are on the crystal's structure and ground state.", "Another structure of this formula, one built by analogy with a form of NdO₂, in space group C2/m, lies 71 meV per atom below the crystal.", "The magnetic order is undecided, since the lowest states are too close to rank with confidence.", "The gap depends on the order: in r²SCAN and on the same k-points, another state, with opposed spins and no net moment, has a gap that is 0.13 eV wider."]}, "run_times": {"this_property": ["r²SCAN relaxation in a fixed cell, 9 runs (9 atoms, 360 k-points, spin-polarised): from 17 s (2 steps) to 32 s (6 steps) on 16 vCPUs (AMD EPYC), summing to 4.1 min.", "r²SCAN single point with band energies, 3 runs (9 atoms, 360 k-points, spin-polarised): from 14 s to 15 s (both of those: bands at 153 k-points) on 16 vCPUs (AMD EPYC), summing to 44 s.", "Together these used 78 vCPU-minutes."]}}